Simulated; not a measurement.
{"formula": "BaSb", "space_group": "P-62m", "property": "infrared spectrum", "method": {"name": "r²SCAN+rVV10, from the harmonic vibrations at Γ and the Born charges, with the response to a field in r²SCAN", "program": "dft", "known_error": "In our tests of r²SCAN on 200 measured infrared and Raman lines of 41 crystals, half of the frequencies were within 1.6% and nine in ten within 7%, soft ones worst, but no intensity was compared with a measurement."}, "notes": ["By symmetry, the optical modes are 4A1′ + 5E″, seen in Raman spectra alone; 3A2″, seen in infrared spectra alone; 6E′, seen in both Raman and infrared spectra; and A1″ + 3A2′, seen in neither.", "Only a few kinds of bond are examined in naming a mode's motion, so it may also stretch others.", "The lines are at their harmonic, transverse frequencies. Stability away from Γ wasn't calculated. Intensities are areas, averaged over directions and for a mole of the formula as it's written. A relative one has the largest as 100, and is null where symmetry forbids the line. Brackets give the direction of the field that is absorbed. Only the main shares of the kinetic energy are given.", "The values leave out spin–orbit coupling.", "The remaining notes are on the crystal's structure and ground state.", "With spin–orbit coupling a gap in r²SCAN+rVV10 is usually too narrow, so it needn't be nearer the real one than the gap without."], "caution": "Some of these results are doubtful; see the notes after them.", "values": {"infrared_active_lines": 9, "strongest_line_cm-1": 116, "its_intensity_km_per_mol": 86.0, "total_intensity_km_per_mol": 219, "highest_polar_longitudinal_frequency_cm-1": 139, "lines": [{"frequency_cm-1": 57, "symmetry": "E″", "relative_intensity": null, "raman_active": true, "kinetic_energy": "Ba 51%, Sb 49%"}, {"frequency_cm-1": 63, "symmetry": "E″", "relative_intensity": null, "raman_active": true, "kinetic_energy": "Ba 63%, Sb 37%"}, {"frequency_cm-1": 64, "symmetry": "A1″", "relative_intensity": null, "raman_active": false, "kinetic_energy": "Sb 100%", "motion": "shifts Sb₂ groups"}, {"frequency_cm-1": 66, "symmetry": "A2″ (∥ c)", "relative_intensity": 0, "raman_active": false, "kinetic_energy": "Sb 97%", "motion": "shifts Sb₂ groups"}, {"frequency_cm-1": 67, "symmetry": "E′ (⊥ c)", "relative_intensity": 0, "raman_active": true, "kinetic_energy": "Sb 52%, Ba 48%"}, {"frequency_cm-1": 68, "symmetry": "A2′", "relative_intensity": null, "raman_active": false, "kinetic_energy": "Ba 91%"}, {"frequency_cm-1": 70, "symmetry": "E′ (⊥ c)", "relative_intensity": 0, "raman_active": true, "kinetic_energy": "Ba 61%, Sb 39%"}, {"frequency_cm-1": 72, "symmetry": "A1′", "relative_intensity": null, "raman_active": true, "kinetic_energy": "Ba 95%"}, {"frequency_cm-1": 77, "symmetry": "E″", "relative_intensity": null, "raman_active": true, "kinetic_energy": "Sb 94%", "motion": "turns Sb₂ groups"}, {"frequency_cm-1": 85, "symmetry": "E′ (⊥ c)", "relative_intensity": 7, "raman_active": true, "kinetic_energy": "Ba 92%"}, {"frequency_cm-1": 87, "symmetry": "A2″ (∥ c)", "relative_intensity": 89, "raman_active": false, "kinetic_energy": "Sb 51%, Ba 49%"}, {"frequency_cm-1": 90, "symmetry": "E″", "relative_intensity": null, "raman_active": true, "kinetic_energy": "Sb 66%, Ba 34%", "motion": "turns Sb₂ groups"}, {"frequency_cm-1": 97, "symmetry": "E″", "relative_intensity": null, "raman_active": true, "kinetic_energy": "Sb 55%, Ba 45%"}, {"frequency_cm-1": 101, "symmetry": "A2″ (∥ c)", "relative_intensity": 0, "raman_active": false, "kinetic_energy": "Ba 96%"}, {"frequency_cm-1": 105, "symmetry": "E′ (⊥ c)", "relative_intensity": 3, "raman_active": true, "kinetic_energy": "Sb 56%, Ba 44%", "motion": "shifts Sb₂ groups"}, {"frequency_cm-1": 105, "symmetry": "A1′", "relative_intensity": null, "raman_active": true, "kinetic_energy": "Ba 99%"}, {"frequency_cm-1": 106, "symmetry": "A2′", "relative_intensity": null, "raman_active": false, "kinetic_energy": "Ba 100%"}, {"frequency_cm-1": 112, "symmetry": "E′ (⊥ c)", "relative_intensity": 54, "raman_active": true, "kinetic_energy": "Sb 50%, Ba 50%"}, {"frequency_cm-1": 116, "symmetry": "E′ (⊥ c)", "relative_intensity": 100, "raman_active": true, "kinetic_energy": "Ba 52%, Sb 48%"}, {"frequency_cm-1": 145, "symmetry": "A2′", "relative_intensity": null, "raman_active": false, "kinetic_energy": "Sb 91%", "motion": "stretches Sb–Sb"}, {"frequency_cm-1": 145, "symmetry": "A1′", "relative_intensity": null, "raman_active": true, "kinetic_energy": "Sb 97%", "motion": "stretches Sb–Sb"}, {"frequency_cm-1": 168, "symmetry": "A1′", "relative_intensity": null, "raman_active": true, "kinetic_energy": "Sb 96%", "motion": "stretches Sb–Sb"}]}, "structure": {"cell": {"a": 9.282, "c": 6.895}, "sites": [["Ba", "3f", 0.3137, 0, 0], ["Ba", "3g", 0.6482, 0, 0.5], ["Sb", "2e", 0, 0, 0.2925], ["Sb", "4h", "1/3", "2/3", 0.2125]], "relaxed_in": "r²SCAN+rVV10", "starting_structure": "a calculated one from the Open Quantum Materials Database"}, "ground_state": {"method": "r²SCAN+rVV10", "program": "dft", "energy_above_hull_meV_per_atom": 2, "magnetic_order": "none"}, "notes_on_the_results": {"notes": ["The second strongest line, at 87 cm⁻¹, is 89% as strong as the strongest, so a small error could make them change places.", "The Born charges, as means over directions and each element's atoms, are 2.19 for Ba and −2.19 for Sb.", "The remaining notes are on the crystal's structure and ground state.", "In r²SCAN+rVV10, a gap as narrow as this crystal's is often half the real one, or less."]}, "run_times": {"this_property": ["r²SCAN+rVV10 finite-difference Γ-point phonons with their ground state (12 atoms, 80 k-points): 84 s on 16 vCPUs (AMD EPYC).", "r²SCAN DFPT permittivity and Born charges with their ground state (12 atoms, 80 k-points, 112-point k-mesh for the density and further k-points of its own for the field's response): 2.2 min on 16 vCPUs (AMD EPYC).", "Together these used 58 vCPU-minutes."]}}